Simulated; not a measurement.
{"formula": "B0.75Ga0.25N", "space_group": "P6_3/mmc", "property": "random alloy", "of": {"alloy": "B1-xGaxN", "x": 0.25}, "method": {"name": "r²SCAN+rVV10 on a special quasirandom cell of 112 atoms, at 0 K and without the entropy of mixing; the gap is HSE06's without spin–orbit coupling, self-consistent on one k-point, plus what a dense mesh adds in the end members, and with degenerate band edges averaged", "program": "The DFT code, and icet 4.0 for the arrangement"}, "notes": ["The distances are means over each shared site's 3 nearest atoms in the structure that is given, and leave out any bond that the cell has formed since.", "Our list of phases has no other structure of this formula, so none was compared."], "caution": "Some of these results are doubtful; see the notes after them.", "values": {"band_gap_eV": 4.23, "band_gap_with_spin_orbit_eV": 4.23, "gap_type": null, "bowing_at_this_x_eV": null, "end_members_gaps_in_this_structure_eV": {"BN": 5.52}, "mixing_energy_meV_per_atom": 191.5, "interaction_parameter_eV_per_shared_site": 2.042, "formation_energy_eV_per_atom": -0.982, "density_g_per_cm3": 3.28, "volume_Å3_per_atom": 10.01, "volume_above_vegards_law_percent": 4.5, "mean_lengths_of_the_given_structures_bonds_Å": {"B–N": 1.47, "Ga–N": 1.83}}, "structure": {"cell": {"a": 2.621, "c": 6.737}, "sites": [[{"B": 0.75, "Ga": 0.25}, "2c", "1/3", "2/3", 0.25], ["N", "2d", "1/3", "2/3", 0.75]], "relaxed_in": "r²SCAN+rVV10", "starting_structure": "one between the relaxed BN and GaN, both begun in the structure of BN, which is a measured one from the Crystallography Open Database"}, "ground_state": {"method": "r²SCAN+rVV10", "program": "dft", "energy_above_hull_meV_per_atom": 253}, "notes_on_the_results": {"notes": ["The cell didn't keep the structure that is given, since its atoms moved up to 1.3 Å from their sites, so its values are those of a distorted form.", "The valence top has only 8% of its weight at H and the conduction bottom has only 39% of its weight at Γ, unlike an end member's, so the gap counts as neither direct nor indirect. It may be narrower in a larger cell.", "The bowing has no value, since the end members' structures differ too much. Taken as they stand, the gaps would give 8.13 eV.", "That figure is of the gap from H to Γ, which is 6.56 eV in BN and 3.35 in GaN.", "In the form that it relaxes to, GaN has a gap of 2.74 eV.", "GaN keeps this space group, but differs much from BN in its atoms' places or its cell's shape, and the mixing energy and Vegard's law are taken from that form.", "By a learned potential, GaN would distort in this structure and gain 237 meV per atom. Its energy and volume leave that out, while the alloy's cell was free to distort, so the mixing energy may be too low, and the departure from Vegard's law may be the distortion's.", "Among measured and predicted phases the hull is of BN (P6_3/mmc) and GaN (P6_3mc), and lies 62 meV per atom below those end members.", "The structure is the supercell's average, in BN's symmetry, and the atoms lie up to 1.32 Å from its sites. A learned potential took the relaxation's first steps, and DFT finished it.", "The formation energy is relative to α-rhombohedral B, α-Ga and N₂ molecules."], "on_the_method": {"known_error": "In our tests on crystals other than halides to which it gave 4 to 6 eV, HSE06 missed 14 measured band gaps by 0.4 eV on average, nearly always too narrow, and 28 edges of absorption by as much, either way."}}, "run_times": {"this_property": ["r²SCAN+rVV10 single point, 6 runs (4 atoms): from 3 s (224 k-points) to 5 s (192 k-points, spin-polarised) on 4 vCPUs, summing to 25 s.", "r²SCAN+rVV10 relaxation, 6 runs (4 atoms): from 5 s (180 k-points, 2 steps) to 31 s (324 k-points, 10 steps) on 4 vCPUs, summing to 65 s.", "r²SCAN+rVV10 relaxation (112 atoms, 2×2×2 k-mesh, 7 steps): 61 s on 16 vCPUs (AMD EPYC).", "r²SCAN+rVV10 single point with band energies, 7 runs (4 atoms): from 3 s (28 k-points, bands at 6 k-points) to 5 s (245 k-points, bands at 122 k-points) on 4 vCPUs, summing to 28 s.", "r²SCAN+rVV10 single point with band energies (112 atoms, 1 k-point, bands at 4 k-points): 18 s on 16 vCPUs (AMD EPYC).", "The learned potential PET-MAD, first guess at the structure, which DFT may not use (4 atoms): 23 s on 4 vCPUs (AMD EPYC).", "The learned potential PET-MAD, relaxations of the shaken end members, with the choice of their supercell (112 atoms): 3.3 min on 4 vCPUs (AMD EPYC).", "HSE06 single point with band energies, 4 runs (4 atoms, bands at 6 k-points): from 5 s (192 k-points) to 7 s (28 k-points) on 16 vCPUs (AMD EPYC), summing to 25 s.", "icet and the learned potential PET-MAD, search for a special quasirandom structure, and its relaxation to start DFT from (112 atoms): 3.2 min on 4 vCPUs (Intel Xeon).", "r²SCAN+rVV10+SOC single point with band energies, 2 runs (4 atoms, 28 k-points, bands at 6 k-points): 4 to 5 s each on 4 vCPUs (AMD EPYC).", "HSE06 single point with unfolded bands (112 atoms, 1 k-point, bands at 3 k-points): 8.9 min on 16 vCPUs (AMD EPYC).", "Together these used 3.4 vCPU-hours.", "Its runs, timed or not, include those on its pure end members."]}}